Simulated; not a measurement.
{"formula": "Cs2LiGaF6", "space_group": "P-3m1", "property": "lattice thermal conductivity", "of": {"temperature_K": 600}, "method": {"name": "the phonons' Boltzmann equation with three-phonon, four-phonon and isotope scattering, and wave-like tunnelling between branches, on forces from r²SCAN", "program": "The DFT code, phono3py 4.13 and FourPhonon 1.3, with our own scripts for the force constants", "known_error": "In our tests near 300 K, some in PBEsol, crystals that were too anharmonic for this method or had imaginary modes came out at 0.3 to 4 times the measured value."}, "notes": ["Wavevectors q are in the reciprocal axes of the conventional cell.", "The remaining notes are on the crystal's structure and ground state.", "The gap of a halide in r²SCAN is typically 25 to 35% too narrow, by our tests."], "caution": "Some of these results are doubtful; see the notes after them.", "structure": {"cell": {"a": 6.231, "c": 5.047}, "sites": [["Cs", "2d", "1/3", "2/3", 0.2276], ["Li", "1a", 0, 0, 0], ["Ga", "1b", 0, 0, 0.5], ["F", "6i", 0.1388, 0.8612, 0.731]], "relaxed_in": "r²SCAN", "starting_structure": "a measured one from the Crystallography Open Database"}, "values": {"conductivity_W_per_m_K": null}, "ground_state": {"method": "r²SCAN", "program": "dft", "energy_above_hull_meV_per_atom": 0, "magnetic_order": "none"}, "notes_on_the_results": {"notes": ["The conductivity isn't settled, since in displacements as large as thermal motion's at 600 K the cubic forces are 34.3% of the harmonic ones, and we trust force constants of the lattice at rest only up to 30%. The fitted force constants give no imaginary phonon.", "Its phonons' widths are on average 24.3% of their frequencies, counting none as over 100%, where we trust this perturbation theory only up to 8%. Without four-phonon scattering, whose calculated rates are unsure once they are so high, the mean width would be 12.6%. The solution itself came to 0.77 W/(m K), as a mean over directions. That and the figures below may be far off, and count as no values. In our tests, crystals that were too anharmonic mostly came out at 0.4 to 0.9 times their measured conductivities, but CuI at 4 times. The force constants were fitted to the forces in 96 randomly displaced supercells, with Born charges found by perturbation theory with r²SCAN.", "By direction, the solution came to 0.63 W/(m K) in the plane of a and b, and 1.05 along c.", "The heat capacity is 2.35 MJ/(m³ K). In displacements as large as classical thermal motion's, the cubic forces are 34% of the harmonic ones. The strongest bonds set that figure, which says little of a loosely held atom. Over all the modes, most of which carry little heat, the phonons' widths are on average 24.3% of their frequencies, and would be 12.6% without four-phonon scattering. Four-phonon collisions make 30% of the scattering of those that carry the heat.", "Half of the heat is carried by phonons below 48 cm⁻¹, and nine tenths below 139, in a spectrum that reaches 576 and whose widest gap runs from 413 to 460. Half is carried by free paths of over 2.4 nm, in modes that hold 2.0% of the heat capacity. Half is carried by phonons that are faster than 1.9 km/s, and half by those that live longer than 1.1 ps. These medians follow whichever modes still carry the heat, so more scattering can raise them.", "By frequency, in steps of 50 cm⁻¹ from zero, the shares of the heat are 51, 30, 9, 0, 1, 2 and 2%, with 4% above 350. By branch, counted from the lowest at each wavevector, the first 6 carry 13, 20, 19, 10, 6 and 4%, and the other 24 together 28%.", "These are the 8 modes with the largest shares of the heat on this mesh of 891 wavevectors, each with its number of equivalent wavevectors, its frequency, speed and lifetime, and their joint share: branch 3 at q = (1/9, 0, 0), ×6, 22 cm⁻¹, 3.2 km/s, 10 ps, 7.2%; branch 2 at q = (0, 1/9, 1/11), ×6, 21 cm⁻¹, 2.2 km/s, 12 ps, 3.2%; branch 2 at q = (1/9, 0, 0), ×6, 12 cm⁻¹, 1.7 km/s, 15 ps, 3.1%; branch 2 at q = (1/9, 0, 1/11), ×6, 21 cm⁻¹, 2.0 km/s, 11 ps, 2.4%; branch 3 at q = (1/9, 1/9, 0), ×6, 38 cm⁻¹, 2.8 km/s, 3.8 ps, 1.5%; branch 3 at q = (0, 1/9, 1/11), ×6, 27 cm⁻¹, 2.7 km/s, 3.3 ps, 1.4%; branch 3 at q = (0, 0, 1/11), ×2, 24 cm⁻¹, 3.5 km/s, 5.1 ps, 1.3%; branch 1 at q = (1/9, 0, 0), ×6, 9 cm⁻¹, 1.3 km/s, 12 ps, 1.3%. The modes nearest Γ also stand for the longer waves that the mesh misses, so their shares, and those of the lowest frequencies, depend on the mesh. The four-phonon rates are sampled at random, so the lifetime and share of a mode that is scattered mostly that way can be far off.", "It would be 34% higher without four-phonon scattering, the same with one isotope of each element, and the same by relaxation times, which treat every collision as resisting the flow. Tunnelling between modes gives 42% of it, or 0.33 W/(m K), which is left out of the shares of the heat above. Our own correction for the longest sound waves, which phono3py's mesh samples poorly, gives 6% of the conductivity. In grains of 100 nm, whose walls scatter every phonon, it is 0.74 W/(m K), or 96% as much. That includes 0.33 W/(m K) of tunnelling, which was calculated again with the walls' scattering added to the modes' widths. Of the heat in those grains, tunnelling aside, half is carried below 52 cm⁻¹ and nine tenths below 150, and the lowest three branches carry 49%. With tunnelling, the conductivity within such a grain is 0.60 W/(m K) along a, 0.60 along b and 1.03 along c. Tunnelling isn't calculated again for the mean values without four-phonon scattering and with one isotope of each element, but is held at 0.33 W/(m K).", "By the fitted force constants, the lowest optical mode at Γ is 47 cm⁻¹, moving the atoms mostly along c, with 100% of its kinetic energy on Cs; and the lowest mode of the waves that double the cell, at M, is 32 cm⁻¹, moving the atoms mostly along c, with 40% of its kinetic energy on F, 32% on Cs and 25% on Ga. Under 40 cm⁻¹ the fit can be off by tens of cm⁻¹, and can hide a weak instability. A mode can be low because its atoms are heavy, so these shares needn't show which atom is held most loosely.", "At 600 K its phonons are strongly damped. Heat then also shifts their frequencies, which is left out, and can change the value by a third or more.", "A separate calculation of its harmonic spectrum, by frozen waves, found no imaginary mode at its own wavevectors."]}, "run_times": {"this_property": ["Drawing of randomly displaced supercells: 1 s on 4 vCPUs (Intel Xeon).", "r²SCAN single point, 98 runs: from 8 s (30 atoms, 4 k-points) to 24 s (50 atoms, 6 k-points) on 4 vCPUs (AMD EPYC), summing to 22 min.", "r²SCAN single point, 2 runs (50 atoms, 9 k-points): 8 to 9 s each on 16 vCPUs (AMD EPYC).", "r²SCAN DFPT permittivity and Born charges with their ground state (10 atoms, 80 k-points, further k-points of its own for the field's response): 9 s on 16 vCPUs (AMD EPYC).", "phono3py and FourPhonon, phonon Boltzmann transport with three-phonon scattering and randomly sampled four-phonon processes, after a fit of force constants to given forces (10 atoms, 891 three-phonon q-points): 3.8 min on 16 vCPUs (AMD EPYC).", "Together these used 2.6 vCPU-hours."]}}